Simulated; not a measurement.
{"series": "on hydroxylated monoclinic HfO₂(-111), with 2.3 terminal OH and 2.3 bridging OH per nm²: MnL₂ binds at O–H and loses L as HL", "what_changes": "the ligand L", "about": "These values are gathered from the members' own records, and the series may have further members that aren't given here. A pair of members is compared in the methods that have both. The methods disagree on it if two put it in opposite orders, each by more than any stated margin, and it's otherwise too close to tell if one is within that margin. Signs are counted likewise. A percentage is null where the mean size is within the margin. Agreement between methods doesn't show that they're right.", "quantities": [{"quantity": "the barrier from the lowest earlier minimum on the surface to the saddle, in eV", "methods_and_checks": ["Plane-wave PAW DFT on slabs in the DFT code, with no zero-point terms. A learned potential proposed the structures, r²SCAN+rVV10 converged them, and any other method is a single point on those. This sort of step missed our check against measurements. Against 4 measured apparent activation energies, of silanes with silica's OH and of water with Al–CH₃, with zero-point terms added, r²SCAN+rVV10 was off by 0.27 eV on average (31% of their mean size), and too low in 2. On the same structures the error was 0.26 eV (30%) in HSE06-D3(BJ), 0.28 eV (33%) in rev-vdW-DF2, 0.48 eV (56%) in RPBE. Of 5 differences over 0.3 eV between those cases, r²SCAN+rVV10 had the right sign in 3, and was off by 0.45 eV (55%) on average. One reference was measured in supercritical CO₂, and one is our slope through two measured rates. No barrier of a metal precursor, or on a nitride, was checked. As a rough test of energies, one molecule's ligand exchanges in r²SCAN+rVV10 released this share of a whole cycle's measured heat, which includes the film's condensation: 72% for Al₂O₃. RPBE has no dispersion term, so can put a state that dispersion binds, as it does a large adsorbed molecule, far too high. The methods' agreement is therefore also counted without it."], "members": [{"member": "EtCp", "note": "Its own record lists a doubt.", "r²SCAN+rVV10": 0.58, "HSE06-D3(BJ)": 0.62, "rev-vdW-DF2": 0.5, "RPBE": 0.72, "ωB97M-V": 0.82}, {"member": "iPr-amd", "note": "Its own record lists a doubt.", "r²SCAN+rVV10": 0.41, "HSE06-D3(BJ)": 0.4, "rev-vdW-DF2": 0.22, "RPBE": 0.15, "ωB97M-V": 0.67}], "agreement": {"margin": 0.03, "all methods but RPBE": {"on_each_member's_sign": {"agree": 2, "disagree": 0}, "on_each_pair's_order": {"agree": 1, "disagree": 0}}, "all methods": {"on_each_member's_sign": {"agree": 2, "disagree": 0}, "on_each_pair's_order": {"agree": 1, "disagree": 0}}, "HSE06-D3(BJ) against r²SCAN+rVV10": {"on_each_member's_sign": {"agree": 2, "disagree": 0}, "on_each_pair's_order": {"agree": 1, "disagree": 0}, "mean_difference": 0.015, "mean_absolute_difference_as_percent_of_the_mean_size": 5.1, "mean_absolute_difference_in_changes_between_members_as_percent_of_their_mean_size": 29.4}, "rev-vdW-DF2 against r²SCAN+rVV10": {"on_each_member's_sign": {"agree": 2, "disagree": 0}, "on_each_pair's_order": {"agree": 1, "disagree": 0}, "mean_difference": -0.135, "mean_absolute_difference_as_percent_of_the_mean_size": 27.3, "mean_absolute_difference_in_changes_between_members_as_percent_of_their_mean_size": 64.7}, "ωB97M-V against r²SCAN+rVV10": {"on_each_member's_sign": {"agree": 2, "disagree": 0}, "on_each_pair's_order": {"agree": 1, "disagree": 0}, "mean_difference": 0.25, "mean_absolute_difference_as_percent_of_the_mean_size": 50.5, "mean_absolute_difference_in_changes_between_members_as_percent_of_their_mean_size": 11.8}, "RPBE against r²SCAN+rVV10": {"on_each_member's_sign": {"agree": 2, "disagree": 0}, "on_each_pair's_order": {"agree": 1, "disagree": 0}, "mean_difference": -0.06, "mean_absolute_difference_as_percent_of_the_mean_size": 40.4, "mean_absolute_difference_in_changes_between_members_as_percent_of_their_mean_size": 235.3}}}, {"quantity": "the largest rise on the whole way from the reactants to the products, any desorption included, in eV", "methods_and_checks": ["Plane-wave PAW DFT on slabs in the DFT code, with no zero-point terms. A learned potential proposed the structures, r²SCAN+rVV10 converged them, and any other method is a single point on those. This sort of step missed our check against measurements. Against 4 measured apparent activation energies, of silanes with silica's OH and of water with Al–CH₃, with zero-point terms added, r²SCAN+rVV10 was off by 0.27 eV on average (31% of their mean size), and too low in 2. On the same structures the error was 0.26 eV (30%) in HSE06-D3(BJ), 0.28 eV (33%) in rev-vdW-DF2, 0.48 eV (56%) in RPBE. Of 5 differences over 0.3 eV between those cases, r²SCAN+rVV10 had the right sign in 3, and was off by 0.45 eV (55%) on average. One reference was measured in supercritical CO₂, and one is our slope through two measured rates. No barrier of a metal precursor, or on a nitride, was checked. As a rough test of energies, one molecule's ligand exchanges in r²SCAN+rVV10 released this share of a whole cycle's measured heat, which includes the film's condensation: 72% for Al₂O₃. RPBE has no dispersion term, so can put a state that dispersion binds, as it does a large adsorbed molecule, far too high. The methods' agreement is therefore also counted without it."], "members": [{"member": "EtCp", "note": "Its own record lists a doubt.", "r²SCAN+rVV10": 0.59, "HSE06-D3(BJ)": 0.67, "rev-vdW-DF2": 0.5, "RPBE": 1.61, "ωB97M-V": 0.82}, {"member": "iPr-amd", "note": "Its own record lists a doubt.", "r²SCAN+rVV10": 0.9, "HSE06-D3(BJ)": 1.12, "rev-vdW-DF2": 0.78, "RPBE": 1.68, "ωB97M-V": 1.25}], "agreement": {"margin": 0.03, "all methods but RPBE": {"on_each_member's_sign": {"agree": 2, "disagree": 0}, "on_each_pair's_order": {"agree": 1, "disagree": 0}}, "all methods": {"on_each_member's_sign": {"agree": 2, "disagree": 0}, "on_each_pair's_order": {"agree": 1, "disagree": 0}}, "HSE06-D3(BJ) against r²SCAN+rVV10": {"on_each_member's_sign": {"agree": 2, "disagree": 0}, "on_each_pair's_order": {"agree": 1, "disagree": 0}, "mean_difference": 0.15, "mean_absolute_difference_as_percent_of_the_mean_size": 20.1, "mean_absolute_difference_in_changes_between_members_as_percent_of_their_mean_size": 45.2}, "rev-vdW-DF2 against r²SCAN+rVV10": {"on_each_member's_sign": {"agree": 2, "disagree": 0}, "on_each_pair's_order": {"agree": 1, "disagree": 0}, "mean_difference": -0.105, "mean_absolute_difference_as_percent_of_the_mean_size": 14.1, "mean_absolute_difference_in_changes_between_members_as_percent_of_their_mean_size": 9.7}, "ωB97M-V against r²SCAN+rVV10": {"on_each_member's_sign": {"agree": 2, "disagree": 0}, "on_each_pair's_order": {"agree": 1, "disagree": 0}, "mean_difference": 0.29, "mean_absolute_difference_as_percent_of_the_mean_size": 38.9, "mean_absolute_difference_in_changes_between_members_as_percent_of_their_mean_size": 38.7}, "RPBE against r²SCAN+rVV10": {"on_each_member's_sign": {"agree": 2, "disagree": 0}, "on_each_pair's_order": {"agree": 1, "disagree": 0}, "mean_difference": 0.9, "mean_absolute_difference_as_percent_of_the_mean_size": 120.8, "mean_absolute_difference_in_changes_between_members_as_percent_of_their_mean_size": 77.4}}}, {"quantity": "the saddle's energy from the gas, in eV", "methods_and_checks": ["Plane-wave PAW DFT on slabs in the DFT code, with no zero-point terms. A learned potential proposed the structures, r²SCAN+rVV10 converged them, and any other method is a single point on those. This sort of step missed our check against measurements. Against 4 measured apparent activation energies, of silanes with silica's OH and of water with Al–CH₃, with zero-point terms added, r²SCAN+rVV10 was off by 0.27 eV on average (31% of their mean size), and too low in 2. On the same structures the error was 0.26 eV (30%) in HSE06-D3(BJ), 0.28 eV (33%) in rev-vdW-DF2, 0.48 eV (56%) in RPBE. Of 5 differences over 0.3 eV between those cases, r²SCAN+rVV10 had the right sign in 3, and was off by 0.45 eV (55%) on average. One reference was measured in supercritical CO₂, and one is our slope through two measured rates. No barrier of a metal precursor, or on a nitride, was checked. As a rough test of energies, one molecule's ligand exchanges in r²SCAN+rVV10 released this share of a whole cycle's measured heat, which includes the film's condensation: 72% for Al₂O₃. RPBE has no dispersion term, so can put a state that dispersion binds, as it does a large adsorbed molecule, far too high. The methods' agreement is therefore also counted without it."], "members": [{"member": "EtCp", "note": "Its own record lists a doubt.", "r²SCAN+rVV10": -1.12, "HSE06-D3(BJ)": -1.38, "rev-vdW-DF2": -0.71, "RPBE": 1.61, "ωB97M-V": -0.98}, {"member": "iPr-amd", "note": "Its own record lists a doubt.", "r²SCAN+rVV10": -1.65, "HSE06-D3(BJ)": -1.92, "rev-vdW-DF2": -1.22, "RPBE": 1.61, "ωB97M-V": -1.73}], "agreement": {"margin": 0.03, "all methods but RPBE": {"on_each_member's_sign": {"agree": 2, "disagree": 0}, "on_each_pair's_order": {"agree": 1, "disagree": 0}}, "all methods": {"on_each_member's_sign": {"agree": 0, "disagree": 2}, "on_each_pair's_order": {"agree": 0, "disagree": 0, "too_close_to_tell": 1}}, "HSE06-D3(BJ) against r²SCAN+rVV10": {"on_each_member's_sign": {"agree": 2, "disagree": 0}, "on_each_pair's_order": {"agree": 1, "disagree": 0}, "mean_difference": -0.265, "mean_absolute_difference_as_percent_of_the_mean_size": 19.1, "mean_absolute_difference_in_changes_between_members_as_percent_of_their_mean_size": 1.9}, "rev-vdW-DF2 against r²SCAN+rVV10": {"on_each_member's_sign": {"agree": 2, "disagree": 0}, "on_each_pair's_order": {"agree": 1, "disagree": 0}, "mean_difference": 0.42, "mean_absolute_difference_as_percent_of_the_mean_size": 30.3, "mean_absolute_difference_in_changes_between_members_as_percent_of_their_mean_size": 3.8}, "ωB97M-V against r²SCAN+rVV10": {"on_each_member's_sign": {"agree": 2, "disagree": 0}, "on_each_pair's_order": {"agree": 1, "disagree": 0}, "mean_difference": 0.03, "mean_absolute_difference_as_percent_of_the_mean_size": 7.9, "mean_absolute_difference_in_changes_between_members_as_percent_of_their_mean_size": 41.5}, "RPBE against r²SCAN+rVV10": {"on_each_member's_sign": {"agree": 0, "disagree": 2}, "on_each_pair's_order": {"agree": 0, "disagree": 0, "too_close_to_tell": 1}, "mean_difference": 3.0, "mean_absolute_difference_as_percent_of_the_mean_size": 216.2, "mean_absolute_difference_in_changes_between_members_as_percent_of_their_mean_size": 100.0}}}, {"quantity": "the adsorption energy, in eV", "methods_and_checks": ["Plane-wave PAW DFT on slabs in the DFT code, with no zero-point terms. A learned potential proposed the structures, r²SCAN+rVV10 converged them, and any other method is a single point on those. This sort of step missed our check against measurements. Against 4 measured apparent activation energies, of silanes with silica's OH and of water with Al–CH₃, with zero-point terms added, r²SCAN+rVV10 was off by 0.27 eV on average (31% of their mean size), and too low in 2. On the same structures the error was 0.26 eV (30%) in HSE06-D3(BJ), 0.28 eV (33%) in rev-vdW-DF2, 0.48 eV (56%) in RPBE. Of 5 differences over 0.3 eV between those cases, r²SCAN+rVV10 had the right sign in 3, and was off by 0.45 eV (55%) on average. One reference was measured in supercritical CO₂, and one is our slope through two measured rates. No barrier of a metal precursor, or on a nitride, was checked. As a rough test of energies, one molecule's ligand exchanges in r²SCAN+rVV10 released this share of a whole cycle's measured heat, which includes the film's condensation: 72% for Al₂O₃. RPBE has no dispersion term, so can put a state that dispersion binds, as it does a large adsorbed molecule, far too high. The methods' agreement is therefore also counted without it."], "members": [{"member": "EtCp", "note": "Its own record lists a doubt.", "r²SCAN+rVV10": -1.7, "HSE06-D3(BJ)": -2.0, "rev-vdW-DF2": -1.2, "RPBE": 0.89, "ωB97M-V": -1.79}, {"member": "iPr-amd", "note": "Its own record lists a doubt.", "r²SCAN+rVV10": -2.06, "HSE06-D3(BJ)": -2.31, "rev-vdW-DF2": -1.45, "RPBE": 1.68, "ωB97M-V": -2.39}], "agreement": {"margin": 0.03, "all methods but RPBE": {"on_each_member's_sign": {"agree": 2, "disagree": 0}, "on_each_pair's_order": {"agree": 1, "disagree": 0}}, "all methods": {"on_each_member's_sign": {"agree": 0, "disagree": 2}, "on_each_pair's_order": {"agree": 0, "disagree": 1}}, "HSE06-D3(BJ) against r²SCAN+rVV10": {"on_each_member's_sign": {"agree": 2, "disagree": 0}, "on_each_pair's_order": {"agree": 1, "disagree": 0}, "mean_difference": -0.275, "mean_absolute_difference_as_percent_of_the_mean_size": 14.6, "mean_absolute_difference_in_changes_between_members_as_percent_of_their_mean_size": 13.9}, "rev-vdW-DF2 against r²SCAN+rVV10": {"on_each_member's_sign": {"agree": 2, "disagree": 0}, "on_each_pair's_order": {"agree": 1, "disagree": 0}, "mean_difference": 0.555, "mean_absolute_difference_as_percent_of_the_mean_size": 29.5, "mean_absolute_difference_in_changes_between_members_as_percent_of_their_mean_size": 30.6}, "ωB97M-V against r²SCAN+rVV10": {"on_each_member's_sign": {"agree": 2, "disagree": 0}, "on_each_pair's_order": {"agree": 1, "disagree": 0}, "mean_difference": -0.21, "mean_absolute_difference_as_percent_of_the_mean_size": 11.2, "mean_absolute_difference_in_changes_between_members_as_percent_of_their_mean_size": 66.7}, "RPBE against r²SCAN+rVV10": {"on_each_member's_sign": {"agree": 0, "disagree": 2}, "on_each_pair's_order": {"agree": 0, "disagree": 1}, "mean_difference": 3.17, "mean_absolute_difference_as_percent_of_the_mean_size": 168.4, "mean_absolute_difference_in_changes_between_members_as_percent_of_their_mean_size": 319.4}}}, {"quantity": "the reaction energy, in eV", "methods_and_checks": ["Plane-wave PAW DFT on slabs in the DFT code, with no zero-point terms. A learned potential proposed the structures, r²SCAN+rVV10 converged them, and any other method is a single point on those. This sort of step missed our check against measurements. Against 4 measured apparent activation energies, of silanes with silica's OH and of water with Al–CH₃, with zero-point terms added, r²SCAN+rVV10 was off by 0.27 eV on average (31% of their mean size), and too low in 2. On the same structures the error was 0.26 eV (30%) in HSE06-D3(BJ), 0.28 eV (33%) in rev-vdW-DF2, 0.48 eV (56%) in RPBE. Of 5 differences over 0.3 eV between those cases, r²SCAN+rVV10 had the right sign in 3, and was off by 0.45 eV (55%) on average. One reference was measured in supercritical CO₂, and one is our slope through two measured rates. No barrier of a metal precursor, or on a nitride, was checked. As a rough test of energies, one molecule's ligand exchanges in r²SCAN+rVV10 released this share of a whole cycle's measured heat, which includes the film's condensation: 72% for Al₂O₃. RPBE has no dispersion term, so can put a state that dispersion binds, as it does a large adsorbed molecule, far too high. The methods' agreement is therefore also counted without it."], "members": [{"member": "EtCp", "note": "Its own record lists a doubt. In RPBE another of its products lies lower.", "r²SCAN+rVV10": -1.25, "HSE06-D3(BJ)": -1.47, "rev-vdW-DF2": -1.02, "RPBE": -0.12, "ωB97M-V": -1.28}, {"member": "iPr-amd", "note": "Its own record lists a doubt.", "r²SCAN+rVV10": -1.3, "HSE06-D3(BJ)": -1.42, "rev-vdW-DF2": -0.88, "RPBE": 0.8, "ωB97M-V": -1.44}], "agreement": {"margin": 0.03, "all methods but RPBE": {"on_each_member's_sign": {"agree": 2, "disagree": 0}, "on_each_pair's_order": {"agree": 0, "disagree": 1}}, "all methods": {"on_each_member's_sign": {"agree": 1, "disagree": 1}, "on_each_pair's_order": {"agree": 0, "disagree": 1}}, "HSE06-D3(BJ) against r²SCAN+rVV10": {"on_each_member's_sign": {"agree": 2, "disagree": 0}, "on_each_pair's_order": {"agree": 0, "disagree": 1}, "mean_difference": -0.17, "mean_absolute_difference_as_percent_of_the_mean_size": 13.3, "mean_absolute_difference_in_changes_between_members_as_percent_of_their_mean_size": 200.0}, "rev-vdW-DF2 against r²SCAN+rVV10": {"on_each_member's_sign": {"agree": 2, "disagree": 0}, "on_each_pair's_order": {"agree": 0, "disagree": 1}, "mean_difference": 0.325, "mean_absolute_difference_as_percent_of_the_mean_size": 25.5, "mean_absolute_difference_in_changes_between_members_as_percent_of_their_mean_size": 380.0}, "ωB97M-V against r²SCAN+rVV10": {"on_each_member's_sign": {"agree": 2, "disagree": 0}, "on_each_pair's_order": {"agree": 1, "disagree": 0}, "mean_difference": -0.085, "mean_absolute_difference_as_percent_of_the_mean_size": 6.7, "mean_absolute_difference_in_changes_between_members_as_percent_of_their_mean_size": 220.0}, "RPBE against r²SCAN+rVV10": {"on_each_member's_sign": {"agree": 1, "disagree": 1}, "on_each_pair's_order": {"agree": 0, "disagree": 1}, "mean_difference": 1.61, "mean_absolute_difference_as_percent_of_the_mean_size": 126.7, "mean_absolute_difference_in_changes_between_members_as_percent_of_their_mean_size": 1940.0}}}]}